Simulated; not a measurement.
{"formula": "Ba2RhPtZn6", "space_group": "Fm-3m", "property": "electric field gradients and quadrupole couplings", "method": {"name": "r²SCAN", "program": "dft", "known_error": "In our tests on 74 crystals, 83 quadrupole couplings of various elements lay typically 10% from the measured ones, and within 25% four times in five, though small ones can be far off."}, "notes": ["The gradients are for atoms at rest. Vzz is the tensor's principal value of largest size. A coupling is the size of eQVzz/h, for the isotope's tabulated quadrupole moment Q (Stone, IAEA, INDC(NDS)-0833, 2021).", "Spin–orbit coupling is left out, which can move the gradients at and beside Pt. In our tests it moved some heavy elements' by next to nothing, and Bi's in Bi₂Se₃ by over half."], "structure": {"cell": {"a": 9.75}, "sites": [["Ba", "8c", 0.25, 0.25, 0.25], ["Rh", "4a", 0, 0, 0], ["Pt", "4b", 0.5, 0.5, 0.5], ["Zn", "24e", 0.2476, 0, 0]], "relaxed_in": "r²SCAN", "starting_structure": "a calculated one from the Alexandria database"}, "values": {"sites": {"Ba": {"Vzz_1e21_V_per_m2": 0.0}, "Rh": {"Vzz_1e21_V_per_m2": 0.0}, "Pt": {"Vzz_1e21_V_per_m2": 0.0}, "Zn": {"Vzz_1e21_V_per_m2": -14.1, "asymmetry": 0.0, "Vzz_axis": "along ⟨100⟩ (along its bonds to Pt and Rh)", "isotope": "67Zn", "quadrupole_coupling_size_MHz": 41.5, "highest_NQR_line_MHz": 12.4}}}, "ground_state": {"method": "r²SCAN", "program": "dft", "energy_above_hull_meV_per_atom": 11, "magnetic_order": "none"}, "notes_on_the_results": {"notes": ["Among the atoms of Zn, Vzz lies along 3 different directions."]}, "run_times": {"this_property": ["r²SCAN single point with electric field gradients (10 atoms, 12×12×12 k-mesh): 10 s on 16 vCPUs (AMD EPYC).", "r²SCAN single point with electric field gradients (10 atoms, 9×9×9 k-mesh): 20 s on 4 vCPUs (AMD EPYC).", "Together these used 4.0 vCPU-minutes."]}}